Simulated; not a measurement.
{"formula": "Sc2Au7Zn12", "space_group": "P-3", "property": "Bader charges", "method": {"name": "r²SCAN, with Bader's analysis of the density", "program": "our DFT code", "known_error": "In our tests on over 100 crystals, our DFT code's and VASP's mean charges of an element differed by 0.01 e in the median, and by about 0.3 e at most, in perchlorates, where our DFT code's match a calculation with all the electrons."}, "notes": ["Sites are numbered by element in the order of the structure's list, and are given only where an element's atoms differ by 0.05 e or more.", "A Bader charge is not an oxidation state: in a salt it's usually smaller, and in an alloy it also counts how the atoms share the space.", "Our own script averages the atoms' charges, and gives any maximum of the density on a bond between two like atoms of a non-metal or metalloid to those atoms.", "Electrons between the atoms, as in an electride, count as an atom's unless the density has a maximum there.", "The values leave out spin–orbit coupling."], "values": {"mean_charges_e": {"Sc": 1.65, "Au": -1.1, "Zn": 0.37}, "charges_of_unlike_sites_e": {"Au1": -0.8, "Au2": -1.15, "Zn1": 0.31, "Zn2": 0.42}, "mean_basin_volumes_Å3": {"Sc": 11.4, "Au": 23.0, "Zn": 13.6}}, "structure": {"cell": {"a": 11.192, "c": 3.203}, "sites": [["Sc", "2d", "1/3", "2/3", 0.251], ["Au", "1a", 0, 0, 0], ["Au", "6g", 0.1427, 0.4269, 0.7463], ["Zn", "6g", 0.0679, 0.6138, 0.7493], ["Zn", "6g", 0.0774, 0.8274, 0.2543]], "relaxed_in": "r²SCAN", "starting_structure": "a calculated one from the Alexandria database"}, "ground_state": {"method": "r²SCAN", "program": "our DFT code", "energy_above_hull_meV_per_atom": 39, "magnetic_order": "none"}, "run_times": {"this_property": ["Our DFT code, r²SCAN single point with Bader charges (21 atoms, 375 k-points): 30 s on 16 vCPUs (Intel Xeon)."]}}